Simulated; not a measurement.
{"formula": "NdCoC2", "space_group": "Cc", "property": "magnetic ground state among collinear orders", "method": {"name": "r²SCAN", "program": "our DFT code", "known_error": "On metals of V to Ni other than oxides and halides in our tests, it told rightly whether a magnet has a net moment or is an antiferromagnet in 82 of 96, made strong magnets' net moments 14% too large on average, and gave moments to 13 of 22 that have no magnetic order. Its competing phases and elements may have used any of our builds. Put on one zero, their energies agreed within 0.13 meV per atom in nine of ten, but about one magnetic run in fifty ended in another state."}, "notes": ["The moments are spins alone, and a site's is that within a sphere whose radius is about 0.4 of its atom's shortest bond.", "Nd is calculated as trivalent, with its 4f electrons held in the core, so their moment and levels are left out. Its PAW file is pslibrary's, regenerated with an added f projector that was set by agreement with VASP.", "Plain r²SCAN's moments in the antiferromagnetic metals that we tested were about right where the measured ones are large, but 1 to 2 μB too high where those are about 2 μB or less. Plain r²SCAN also gives moments, small or large, to many metals that have no magnetic order."], "caution": "Some of these results are doubtful; see the notes after them.", "structure": {"cell": {"a": 5.352, "b": 5.358, "c": 7.361, "beta": 101.84}, "sites": [["Nd", "4a", 0, 0.0731, 0], ["Co", "4a", 0.0567, 0.4293, 0.6949], ["C", "4a", 0.3295, 0.1803, 0.7731], ["C", "4a", 0.4828, 0.0757, 0.9268]], "relaxed_in": "r²SCAN", "starting_structure": "a calculated one from the Materials Project"}, "values": {"magnetic_order_without_4f_moments": "antiferromagnetic", "kind_of_order_is_decided_in_this_method": false, "net_moment_without_4f_moments_μB_per_formula_unit": 0.0, "site_moments_without_4f_moments_μB": {"Co": [0.29, -0.29]}, "list_of_orders": [{"order": "the ground state's order (spins opposed in all of the other Co–Co pairs at 3.79 Å)", "energy_meV_per_magnetic_atom": -1.7}, {"order": "no moments", "energy_meV_per_magnetic_atom": 0}]}, "ground_state": {"method": "r²SCAN", "program": "our DFT code", "energy_above_hull_meV_per_atom": 0}, "notes_on_the_results": {"notes": ["By their coarse meshes of k-points, the list's energies can be several meV off.", "The magnetic order is undecided, since the lowest states are too close to rank with confidence. The values are for one of them. Spins are parallel out to 3.76 Å, and opposed in all of the Co–Co pairs at 3.79 Å and in all at 4.51 Å. The spins form alternating (100) layers, 2.6 Å apart. Only some starts reach its moments, and DFT often gives such a metal moments that the real one lacks, so this one's may not be real. In the real crystal, ordered 4f spins can induce such weak moments, and set their order.", "This is the lowest state found from ten collinear starts. The list's distances and energies, per Co, are from rougher runs with fewer k-points, on the structure relaxed from parallel spins. With the two compared states relaxed and with the full k-points, this state lies 2.4 meV per Co below the state without moments."]}}